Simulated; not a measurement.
{"material": "amorphous Hf₀.₆Si₀.₄O₂ on 4H-SiC", "family": "amorphous insulators on GaN and silicon carbide", "design": {"channel": "4H-SiC", "host": "Hf", "guest": "Si", "share": 0.4, "nitrogen": 0}, "what": "one periodic stack of amorphous Hf₀.₆Si₀.₄O₂ and 4H-SiC(0001), with two interfaces", "formula": "Hf20C120H24O78Si133", "method": "Quenched from the melt with the learned potential PET-MAD, and partly relaxed in r²SCAN with the channel's inner planes held. The barriers use this stack's line-up, HSE06 edges for the channel, and dielectric-dependent PBE0 edges for the vibrating glass. The channel is two mirrored halves, whose backs are capped with hydrogen and face each other across a gap.", "check_against_measurements": {"summary": "Barriers for holes were compared with 18 photoemission values from three groups, mostly of simple oxides on GaN. A change of insulator within one group's values was 0.63 eV off, against 1.03 eV for predicting no change, but among the metal oxides alone it was hardly better than predicting no change. Barriers for electrons failed the same check (1.6 eV off, no better than no change), and oxynitrides, the interface's own dipole and the other properties are unchecked.", "properties": {"barrier for holes": {"bar": "missed, with an error in a change of 0.63 eV, where 0.5 was allowed and predicting no change gives 1.03", "least_change_taken_as_resolved": "0.65 eV"}}, "failed": {"barrier for electrons": "an error in a change of 1.63 eV, against a bar of 0.50 and 1.60 for predicting no change"}}, "caveats": ["The hybrid's gaps of these glasses can miss those of real films by about 2 eV either way. Silica's is 9.9 eV against a measured 8.9 (Afanas'ev and Stesmans, 2000), and MgO's barriers on GaN are 2.3 eV for holes and 0.1 for electrons, against a measured 1.2 and 2.8 (Supardan and colleagues, 2019)."], "caution": "Some of these results are doubtful; see the notes after them.", "against_photoemission": "This very pair wasn't compared. In the check's HfO₂ on 4H-SiC, the insulator's conduction edge over the channel's valence edge is 0.23 eV above one group's measured value, and the barrier for holes is 0.57 eV above one group's measured value. This design may miss by another amount.", "quench_ps": 13.8, "barriers_ev": {"electrons": 1.837, "holes": 2.403}, "r2scan_gap_at_one_k_point_ev": 2.475, "largest_force_left_ev_angstrom": 0.056, "structure_from_learned_potential": {"lattice_angstrom": [[9.228, 5.328, 0.0], [-9.228, 5.328, 0.0], [0.0, 0.0, 44.684]], "sites_fractional": [["Si", 0.9959, 0.5029, 0.6133], ["Si", 0.1649, 0.8393, 0.6126], ["Si", 0.0006, 0.0048, 0.6135], ["Si", 0.1546, 0.3312, 0.6132], ["Si", 0.3306, 0.6735, 0.6148], ["Si", 0.3298, 0.172, 0.6099], ["Si", 0.4895, 0.502, 0.6153], ["Si", 0.6691, 0.8432, 0.6138], ["Si", 0.4955, 0.0058, 0.6122], ["Si", 0.6637, 0.3391, 0.6134], ["Si", 0.8306, 0.6683, 0.6144], ["Si", 0.8264, 0.1714, 0.6114], ["C", 0.164, 0.6708, 0.6002], ["C", 0.33, 0.0036, 0.5973], ["C", 0.1632, 0.171, 0.5983], ["C", 0.3251, 0.5023, 0.6009], ["C", 0.4988, 0.8382, 0.6002], ["C", 0.4978, 0.3405, 0.5995], ["C", 0.6617, 0.6691, 0.6015], ["C", 0.8343, 0.0059, 0.5991], ["C", 0.6598, 0.1708, 0.5985], ["C", 0.8308, 0.5034, 0.5992], ["C", 0.9961, 0.8354, 0.6], ["C", 0.9953, 0.3372, 0.5983], ["Si", 0.1662, 0.6672, 0.5573], ["Si", 0.3328, 0.0003, 0.556], ["Si", 0.1656, 0.1673, 0.5564], ["Si", 0.3318, 0.5004, 0.5576], ["Si", 0.4998, 0.834, 0.5573], ["Si", 0.5002, 0.3353, 0.5569], ["Si", 0.6655, 0.6667, 0.5579], ["Si", 0.8337, 0.0008, 0.5569], ["Si", 0.6652, 0.1675, 0.5566], ["Si", 0.833, 0.5005, 0.557], ["Si", 0.9992, 0.8334, 0.5572], ["Si", 0.9995, 0.3342, 0.5566], ["C", 0.1667, 0.5, 0.543], ["C", 0.3333, 0.8333, 0.543], ["C", 0.1667, 1.0, 0.543], ["C", 0.3333, 0.3333, 0.543], ["C", 0.5, 0.6667, 0.543], ["C", 0.5, 0.1667, 0.543], ["C", 0.6667, 0.5, 0.543], ["C", 0.8333, 0.8333, 0.543], ["C", 0.6667, 1.0, 0.543], ["C", 0.8333, 0.3333, 0.543], ["C", 0.0, 0.6667, 0.543], ["C", 0.0, 0.1667, 0.543], ["Si", 0.1667, 0.5, 0.5006], ["Si", 0.3333, 0.8333, 0.5006], ["Si", 0.1667, 1.0, 0.5006], ["Si", 0.3333, 0.3333, 0.5006], ["Si", 0.5, 0.6667, 0.5006], ["Si", 0.5, 0.1667, 0.5006], ["Si", 0.6667, 0.5, 0.5006], ["Si", 0.8333, 0.8333, 0.5006], ["Si", 0.6667, 1.0, 0.5006], ["Si", 0.8333, 0.3333, 0.5006], ["Si", 0.0, 0.6667, 0.5006], ["Si", 0.0, 0.1667, 0.5006], ["C", 0.1667, 0.6667, 0.4865], ["C", 0.3333, 0.0, 0.4865], ["C", 0.1667, 0.1667, 0.4865], ["C", 0.3333, 0.5, 0.4865], ["C", 0.5, 0.8333, 0.4865], ["C", 0.5, 0.3333, 0.4865], ["C", 0.6667, 0.6667, 0.4865], ["C", 0.8333, 0.0, 0.4865], ["C", 0.6667, 0.1667, 0.4865], ["C", 0.8333, 0.5, 0.4865], ["C", 0.0, 0.8333, 0.4865], ["C", 0.0, 0.3333, 0.4865], ["Si", 0.1667, 0.6667, 0.4442], ["Si", 0.3333, 0.0, 0.4442], ["Si", 0.1667, 0.1667, 0.4442], ["Si", 0.3333, 0.5, 0.4442], ["Si", 0.5, 0.8333, 0.4442], ["Si", 0.5, 0.3333, 0.4442], ["Si", 0.6667, 0.6667, 0.4442], ["Si", 0.8333, 0.0, 0.4442], ["Si", 0.6667, 0.1667, 0.4442], ["Si", 0.8333, 0.5, 0.4442], ["Si", 0.0, 0.8333, 0.4442], ["Si", 0.0, 0.3333, 0.4442], ["C", 1.0, 0.5, 0.4303], ["C", 0.1667, 0.8333, 0.4303], ["C", 0.0, 0.0, 0.4303], ["C", 0.1667, 0.3333, 0.4303], ["C", 0.3333, 0.6667, 0.4303], ["C", 0.3333, 0.1667, 0.4303], ["C", 0.5, 0.5, 0.4303], ["C", 0.6667, 0.8333, 0.4303], ["C", 0.5, 1.0, 0.4303], ["C", 0.6667, 0.3333, 0.4303], ["C", 0.8333, 0.6667, 0.4303], ["C", 0.8333, 0.1667, 0.4303], ["Si", 1.0, 0.5, 0.3879], ["Si", 0.1667, 0.8333, 0.3879], ["Si", 0.0, 0.0, 0.3879], ["Si", 0.1667, 0.3333, 0.3879], ["Si", 0.3333, 0.6667, 0.3879], ["Si", 0.3333, 0.1667, 0.3879], ["Si", 0.5, 0.5, 0.3879], ["Si", 0.6667, 0.8333, 0.3879], ["Si", 0.5, 1.0, 0.3879], ["Si", 0.6667, 0.3333, 0.3879], ["Si", 0.8333, 0.6667, 0.3879], ["Si", 0.8333, 0.1667, 0.3879], ["C", 0.1667, 0.6667, 0.3738], ["C", 0.3333, 0.0, 0.3738], ["C", 0.1667, 0.1667, 0.3738], ["C", 0.3333, 0.5, 0.3738], ["C", 0.5, 0.8333, 0.3738], ["C", 0.5, 0.3333, 0.3738], ["C", 0.6667, 0.6667, 0.3738], ["C", 0.8333, 0.0, 0.3738], ["C", 0.6667, 0.1667, 0.3738], ["C", 0.8333, 0.5, 0.3738], ["C", 0.0, 0.8333, 0.3738], ["C", 0.0, 0.3333, 0.3738], ["H", 0.1667, 0.6667, 0.3498], ["H", 0.3333, 0.0, 0.3498], ["H", 0.1667, 0.1667, 0.3498], ["H", 0.3333, 0.5, 0.3498], ["H", 0.5, 0.8333, 0.3498], ["H", 0.5, 0.3333, 0.3498], ["H", 0.6667, 0.6667, 0.3498], ["H", 0.8333, 0.0, 0.3498], ["H", 0.6667, 0.1667, 0.3498], ["H", 0.8333, 0.5, 0.3498], ["H", 0.0, 0.8333, 0.3498], ["H", 0.0, 0.3333, 0.3498], ["Si", 0.0038, 0.5011, 0.9976], ["Si", 0.1693, 0.8365, 0.9978], ["Si", 0.9981, 0.0022, 0.9999], ["Si", 0.1634, 0.3312, 0.0018], ["Si", 0.3333, 0.6654, 0.0012], ["Si", 0.334, 0.166, 0.9992], ["Si", 0.4954, 0.4952, 0.9997], ["Si", 0.6649, 0.8319, 0.0004], ["Si", 0.501, 0.9986, 0.0004], ["Si", 0.6654, 0.3326, 0.001], ["Si", 0.8308, 0.6618, 0.996], ["Si", 0.8311, 0.1659, 0.0022], ["C", 0.1664, 0.6682, 0.0132], ["C", 0.3344, 0.0005, 0.0136], ["C", 0.1668, 0.1658, 0.0141], ["C", 0.3302, 0.4975, 0.0146], ["C", 0.4987, 0.8319, 0.0149], ["C", 0.4986, 0.3314, 0.0145], ["C", 0.6659, 0.6636, 0.0126], ["C", 0.8321, 0.9993, 0.0147], ["C", 0.6658, 0.1657, 0.0148], ["C", 0.8357, 0.5002, 0.0126], ["C", 0.9979, 0.8327, 0.0114], ["C", 0.9983, 0.3337, 0.0146], ["Si", 0.1663, 0.6672, 0.0558], ["Si", 0.3334, 1.0, 0.056], ["Si", 0.1669, 0.1664, 0.0564], ["Si", 0.3328, 0.4995, 0.0566], ["Si", 0.4995, 0.8331, 0.0566], ["Si", 0.4996, 0.3329, 0.0564], ["Si", 0.667, 0.6658, 0.0555], ["Si", 0.8332, 0.9997, 0.0567], ["Si", 0.6664, 0.1664, 0.0568], ["Si", 0.8343, 0.5007, 0.0555], ["Si", 0.9992, 0.8328, 0.0551], ["Si", 0.9997, 0.334, 0.0567], ["C", 0.1667, 0.5, 0.0703], ["C", 0.3333, 0.8333, 0.0703], ["C", 0.1667, 1.0, 0.0703], ["C", 0.3333, 0.3333, 0.0703], ["C", 0.5, 0.6667, 0.0703], ["C", 0.5, 0.1667, 0.0703], ["C", 0.6667, 0.5, 0.0703], ["C", 0.8333, 0.8333, 0.0703], ["C", 0.6667, 1.0, 0.0703], ["C", 0.8333, 0.3333, 0.0703], ["C", 0.0, 0.6667, 0.0703], ["C", 0.0, 0.1667, 0.0703], ["Si", 0.1667, 0.5, 0.1127], ["Si", 0.3333, 0.8333, 0.1127], ["Si", 0.1667, 1.0, 0.1127], ["Si", 0.3333, 0.3333, 0.1127], ["Si", 0.5, 0.6667, 0.1127], ["Si", 0.5, 0.1667, 0.1127], ["Si", 0.6667, 0.5, 0.1127], ["Si", 0.8333, 0.8333, 0.1127], ["Si", 0.6667, 1.0, 0.1127], ["Si", 0.8333, 0.3333, 0.1127], ["Si", 0.0, 0.6667, 0.1127], ["Si", 0.0, 0.1667, 0.1127], ["C", 0.1667, 0.6667, 0.1268], ["C", 0.3333, 0.0, 0.1268], ["C", 0.1667, 0.1667, 0.1268], ["C", 0.3333, 0.5, 0.1268], ["C", 0.5, 0.8333, 0.1268], ["C", 0.5, 0.3333, 0.1268], ["C", 0.6667, 0.6667, 0.1268], ["C", 0.8333, 0.0, 0.1268], ["C", 0.6667, 0.1667, 0.1268], ["C", 0.8333, 0.5, 0.1268], ["C", 0.0, 0.8333, 0.1268], ["C", 0.0, 0.3333, 0.1268], ["Si", 0.1667, 0.6667, 0.1691], ["Si", 0.3333, 0.0, 0.1691], ["Si", 0.1667, 0.1667, 0.1691], ["Si", 0.3333, 0.5, 0.1691], ["Si", 0.5, 0.8333, 0.1691], ["Si", 0.5, 0.3333, 0.1691], ["Si", 0.6667, 0.6667, 0.1691], ["Si", 0.8333, 0.0, 0.1691], ["Si", 0.6667, 0.1667, 0.1691], ["Si", 0.8333, 0.5, 0.1691], ["Si", 0.0, 0.8333, 0.1691], ["Si", 0.0, 0.3333, 0.1691], ["C", 1.0, 0.5, 0.183], ["C", 0.1667, 0.8333, 0.183], ["C", 0.0, 0.0, 0.183], ["C", 0.1667, 0.3333, 0.183], ["C", 0.3333, 0.6667, 0.183], ["C", 0.3333, 0.1667, 0.183], ["C", 0.5, 0.5, 0.183], ["C", 0.6667, 0.8333, 0.183], ["C", 0.5, 1.0, 0.183], ["C", 0.6667, 0.3333, 0.183], ["C", 0.8333, 0.6667, 0.183], ["C", 0.8333, 0.1667, 0.183], ["Si", 1.0, 0.5, 0.2254], ["Si", 0.1667, 0.8333, 0.2254], ["Si", 0.0, 0.0, 0.2254], ["Si", 0.1667, 0.3333, 0.2254], ["Si", 0.3333, 0.6667, 0.2254], ["Si", 0.3333, 0.1667, 0.2254], ["Si", 0.5, 0.5, 0.2254], ["Si", 0.6667, 0.8333, 0.2254], ["Si", 0.5, 1.0, 0.2254], ["Si", 0.6667, 0.3333, 0.2254], ["Si", 0.8333, 0.6667, 0.2254], ["Si", 0.8333, 0.1667, 0.2254], ["C", 0.1667, 0.6667, 0.2395], ["C", 0.3333, 0.0, 0.2395], ["C", 0.1667, 0.1667, 0.2395], ["C", 0.3333, 0.5, 0.2395], ["C", 0.5, 0.8333, 0.2395], ["C", 0.5, 0.3333, 0.2395], ["C", 0.6667, 0.6667, 0.2395], ["C", 0.8333, 0.0, 0.2395], ["C", 0.6667, 0.1667, 0.2395], ["C", 0.8333, 0.5, 0.2395], ["C", 0.0, 0.8333, 0.2395], ["C", 0.0, 0.3333, 0.2395], ["H", 0.1667, 0.6667, 0.2634], ["H", 0.3333, 0.0, 0.2634], ["H", 0.1667, 0.1667, 0.2634], ["H", 0.3333, 0.5, 0.2634], ["H", 0.5, 0.8333, 0.2634], ["H", 0.5, 0.3333, 0.2634], ["H", 0.6667, 0.6667, 0.2634], ["H", 0.8333, 0.0, 0.2634], ["H", 0.6667, 0.1667, 0.2634], ["H", 0.8333, 0.5, 0.2634], ["H", 0.0, 0.8333, 0.2634], ["H", 0.0, 0.3333, 0.2634], ["O", 0.3244, 0.0447, 0.6954], ["Si", 0.2419, 0.6366, 0.8], ["O", 0.4726, 0.0129, 0.6494], ["Si", 0.4313, 0.4618, 0.6879], ["O", 0.4804, 0.158, 0.9146], ["Hf", 0.3807, 0.7512, 0.6931], ["O", 0.7691, 0.672, 0.8798], ["O", 0.8788, 0.0905, 0.6911], ["O", 0.8408, 0.1685, 0.9641], ["O", 0.2956, 0.425, 0.9131], ["O", 0.5837, 0.4911, 0.7008], ["O", 0.2395, 0.7932, 0.7153], ["Si", 0.9224, 0.0947, 0.7666], ["O", 0.3127, 0.148, 0.8035], ["O", 0.325, 0.1601, 0.6468], ["O", 0.5966, 0.9952, 0.9099], ["Si", 0.5055, 0.7889, 0.8324], ["Si", 0.3305, 0.0212, 0.6603], ["O", 0.6037, 0.4546, 0.9109], ["O", 0.5692, 0.2316, 0.7325], ["O", 0.3402, 0.6599, 0.9644], ["O", 0.0878, 0.1947, 0.7542], ["O", 0.3282, 0.1641, 0.9624], ["O", 0.8623, 0.9371, 0.7499], ["O", 0.4115, 0.6867, 0.8051], ["O", 0.3012, 0.3024, 0.6974], ["O", 0.7148, 0.1658, 0.8624], ["O", 0.4089, 0.8414, 0.8532], ["Hf", 0.1433, 0.2727, 0.8804], ["O", 0.1032, 0.8471, 0.8404], ["O", 0.4629, 0.4937, 0.652], ["O", 0.9089, 0.5097, 0.7628], ["O", 0.5834, 0.8992, 0.6988], ["O", 0.5384, 0.6802, 0.8524], ["Hf", 0.0994, 0.1609, 0.6826], ["O", 0.8266, 0.168, 0.7559], ["O", 0.0298, 0.0678, 0.8603], ["O", 0.1363, 0.3168, 0.9643], ["O", 0.6589, 0.8391, 0.9646], ["O", 0.2893, 0.3145, 0.8489], ["Hf", 0.4368, 0.2321, 0.763], ["O", 0.828, 0.6451, 0.9596], ["O", 0.8313, 0.6579, 0.6509], ["O", 0.0626, 0.9296, 0.7136], ["O", 0.6447, 0.9355, 0.8226], ["O", 0.9913, 0.4945, 0.6502], ["Si", 0.2207, 0.9341, 0.7213], ["O", 0.0036, 0.8035, 0.7766], ["Hf", 0.2226, 0.3975, 0.7431], ["Si", 0.8799, 0.6422, 0.7676], ["Si", 0.9883, 0.1713, 0.9496], ["O", 0.5174, 0.0008, 0.9638], ["O", 0.1924, 0.5174, 0.7728], ["Si", 0.6541, 0.7321, 0.8793], ["O", 0.9208, 0.0768, 0.8019], ["O", 0.8009, 0.3673, 0.9104], ["O", 0.2748, 0.9119, 0.8911], ["Hf", 0.8851, 0.3825, 0.8681], ["O", 0.2752, 0.0176, 0.7531], ["O", 0.5276, 0.4042, 0.8214], ["O", 0.8324, 0.3924, 0.7046], ["O", 0.0268, 0.5015, 0.9612], ["Hf", 0.7657, 0.3092, 0.7488], ["O", 0.0988, 0.4749, 0.8896], ["O", 0.7512, 0.5895, 0.7921], ["O", 0.9969, 0.0337, 0.9631], ["O", 0.1577, 0.5953, 0.8322], ["O", 0.7959, 0.4408, 0.8355], ["Hf", 0.9698, 0.8632, 0.8714], ["O", 0.0168, 0.8713, 0.9131], ["Hf", 0.9365, 0.325, 0.677], ["O", 0.3044, 0.7048, 0.9114], ["O", 0.436, 0.1641, 0.8526], ["Hf", 0.7497, 0.5022, 0.681], ["Hf", 0.4919, 0.0446, 0.8753], ["O", 0.1827, 0.8539, 0.9618], ["Si", 0.3857, 0.2585, 0.8335], ["O", 0.1212, 0.3059, 0.6501], ["Hf", 0.184, 0.5127, 0.9319], ["Hf", 0.1792, 0.9158, 0.8], ["Si", 0.8897, 0.8442, 0.7253], ["Hf", 0.5062, 0.8153, 0.9356], ["O", 0.8105, 0.1822, 0.6469], ["O", 0.0851, 0.3441, 0.7061], ["O", 0.2313, 0.1676, 0.9076], ["Si", 0.7356, 0.9294, 0.6836], ["O", 0.9778, 0.6247, 0.8843], ["O", 0.6646, 0.3537, 0.6501], ["O", 0.3921, 0.3823, 0.7555], ["O", 0.0204, 0.0168, 0.6498], ["O", 0.2485, 0.787, 0.7894], ["O", 0.5784, 0.7154, 0.9106], ["Hf", 0.1897, 0.699, 0.8728], ["Hf", 0.8094, 0.5708, 0.9173], ["O", 0.1907, 0.8686, 0.6492], ["O", 0.6852, 0.8681, 0.6498], ["Hf", 0.6588, 0.1841, 0.9346], ["O", 0.9863, 0.2808, 0.8517], ["O", 0.9854, 0.2036, 0.9154], ["Si", 0.6862, 0.4385, 0.8111], ["O", 0.781, 0.8976, 0.871], ["O", 0.379, 0.5684, 0.7057], ["O", 0.8414, 0.6762, 0.7335], ["O", 0.6575, 0.3194, 0.9648], ["Hf", 0.8384, 0.07, 0.8424], ["O", 0.3361, 0.6904, 0.6515], ["Hf", 0.2223, 0.9908, 0.9268], ["O", 0.7858, 0.82, 0.6972], ["O", 0.4708, 0.472, 0.9643], ["O", 0.6389, 0.3061, 0.7858], ["Hf", 0.4158, 0.3377, 0.9293]]}, "structure_after_r2scan": {"lattice_angstrom": [[9.228, 5.328, 0.0], [-9.228, 5.328, 0.0], [0.0, 0.0, 44.684]], "sites_fractional": [["Si", 0.9968, 0.5, 0.6138], ["Si", 0.167, 0.837, 0.6129], ["Si", 0.0027, 0.0025, 0.6134], ["Si", 0.1585, 0.3295, 0.613], ["Si", 0.3339, 0.6712, 0.6152], ["Si", 0.3314, 0.1691, 0.6104], ["Si", 0.4935, 0.5, 0.615], ["Si", 0.6727, 0.8403, 0.6139], ["Si", 0.4984, 0.0037, 0.6123], ["Si", 0.6656, 0.3365, 0.6131], ["Si", 0.8335, 0.6662, 0.6142], ["Si", 0.8285, 0.1683, 0.6117], ["C", 0.166, 0.6684, 0.6008], ["C", 0.3322, 0.0017, 0.5976], ["C", 0.1658, 0.169, 0.5982], ["C", 0.3284, 0.5009, 0.6009], ["C", 0.5018, 0.8363, 0.6005], ["C", 0.4989, 0.3373, 0.5995], ["C", 0.6643, 0.6672, 0.6013], ["C", 0.836, 0.0037, 0.599], ["C", 0.6626, 0.1687, 0.5985], ["C", 0.8327, 0.5011, 0.599], ["C", 0.9988, 0.8337, 0.5998], ["C", 0.9975, 0.3352, 0.5987], ["Si", 0.1664, 0.6667, 0.5576], ["Si", 0.3331, 0.0, 0.5561], ["Si", 0.1661, 0.167, 0.5564], ["Si", 0.3323, 0.5002, 0.5577], ["Si", 0.5004, 0.8337, 0.5575], ["Si", 0.5002, 0.3346, 0.557], ["Si", 0.666, 0.6664, 0.5579], ["Si", 0.8341, 0.0005, 0.557], ["Si", 0.6656, 0.167, 0.5566], ["Si", 0.8334, 0.5, 0.557], ["Si", 0.9996, 0.8331, 0.5573], ["Si", 0.9997, 0.3338, 0.5568], ["C", 0.1667, 0.5, 0.543], ["C", 0.3333, 0.8333, 0.543], ["C", 0.1667, 1.0, 0.543], ["C", 0.3333, 0.3333, 0.543], ["C", 0.5, 0.6667, 0.543], ["C", 0.5, 0.1667, 0.543], ["C", 0.6667, 0.5, 0.543], ["C", 0.8333, 0.8333, 0.543], ["C", 0.6667, 1.0, 0.543], ["C", 0.8333, 0.3333, 0.543], ["C", 0.0, 0.6667, 0.543], ["C", 0.0, 0.1667, 0.543], ["Si", 0.1667, 0.5, 0.5006], ["Si", 0.3333, 0.8333, 0.5006], ["Si", 0.1667, 1.0, 0.5006], ["Si", 0.3333, 0.3333, 0.5006], ["Si", 0.5, 0.6667, 0.5006], ["Si", 0.5, 0.1667, 0.5006], ["Si", 0.6667, 0.5, 0.5006], ["Si", 0.8333, 0.8333, 0.5006], ["Si", 0.6667, 1.0, 0.5006], ["Si", 0.8333, 0.3333, 0.5006], ["Si", 0.0, 0.6667, 0.5006], ["Si", 0.0, 0.1667, 0.5006], ["C", 0.1667, 0.6667, 0.4865], ["C", 0.3333, 0.0, 0.4865], ["C", 0.1667, 0.1667, 0.4865], ["C", 0.3333, 0.5, 0.4865], ["C", 0.5, 0.8333, 0.4865], ["C", 0.5, 0.3333, 0.4865], ["C", 0.6667, 0.6667, 0.4865], ["C", 0.8333, 0.0, 0.4865], ["C", 0.6667, 0.1667, 0.4865], ["C", 0.8333, 0.5, 0.4865], ["C", 0.0, 0.8333, 0.4865], ["C", 0.0, 0.3333, 0.4865], ["Si", 0.1667, 0.6667, 0.4442], ["Si", 0.3333, 0.0, 0.4442], ["Si", 0.1667, 0.1667, 0.4442], ["Si", 0.3333, 0.5, 0.4442], ["Si", 0.5, 0.8333, 0.4442], ["Si", 0.5, 0.3333, 0.4442], ["Si", 0.6667, 0.6667, 0.4442], ["Si", 0.8333, 0.0, 0.4442], ["Si", 0.6667, 0.1667, 0.4442], ["Si", 0.8333, 0.5, 0.4442], ["Si", 0.0, 0.8333, 0.4442], ["Si", 0.0, 0.3333, 0.4442], ["C", 1.0, 0.5, 0.4303], ["C", 0.1667, 0.8333, 0.4303], ["C", 0.0, 0.0, 0.4303], ["C", 0.1667, 0.3333, 0.4303], ["C", 0.3333, 0.6667, 0.4303], ["C", 0.3333, 0.1667, 0.4303], ["C", 0.5, 0.5, 0.4303], ["C", 0.6667, 0.8333, 0.4303], ["C", 0.5, 1.0, 0.4303], ["C", 0.6667, 0.3333, 0.4303], ["C", 0.8333, 0.6667, 0.4303], ["C", 0.8333, 0.1667, 0.4303], ["Si", 1.0, 0.5, 0.3879], ["Si", 0.1667, 0.8333, 0.3879], ["Si", 0.0, 0.0, 0.3879], ["Si", 0.1667, 0.3333, 0.3879], ["Si", 0.3333, 0.6667, 0.3879], ["Si", 0.3333, 0.1667, 0.3879], ["Si", 0.5, 0.5, 0.3879], ["Si", 0.6667, 0.8333, 0.3879], ["Si", 0.5, 1.0, 0.3879], ["Si", 0.6667, 0.3333, 0.3879], ["Si", 0.8333, 0.6667, 0.3879], ["Si", 0.8333, 0.1667, 0.3879], ["C", 0.1667, 0.6667, 0.3738], ["C", 0.3333, 0.0, 0.3738], ["C", 0.1667, 0.1667, 0.3738], ["C", 0.3333, 0.5, 0.3738], ["C", 0.5, 0.8333, 0.3738], ["C", 0.5, 0.3333, 0.3738], ["C", 0.6667, 0.6667, 0.3738], ["C", 0.8333, 0.0, 0.3738], ["C", 0.6667, 0.1667, 0.3738], ["C", 0.8333, 0.5, 0.3738], ["C", 0.0, 0.8333, 0.3738], ["C", 0.0, 0.3333, 0.3738], ["H", 0.1667, 0.6667, 0.3498], ["H", 0.3333, 0.0, 0.3498], ["H", 0.1667, 0.1667, 0.3498], ["H", 0.3333, 0.5, 0.3498], ["H", 0.5, 0.8333, 0.3498], ["H", 0.5, 0.3333, 0.3498], ["H", 0.6667, 0.6667, 0.3498], ["H", 0.8333, 0.0, 0.3498], ["H", 0.6667, 0.1667, 0.3498], ["H", 0.8333, 0.5, 0.3498], ["H", 0.0, 0.8333, 0.3498], ["H", 0.0, 0.3333, 0.3498], ["Si", 0.0053, 0.4995, 0.9973], ["Si", 0.1716, 0.8347, 0.9981], ["Si", 0.9998, 0.0, 0.0002], ["Si", 0.1651, 0.3295, 0.002], ["Si", 0.3345, 0.6632, 0.001], ["Si", 0.3363, 0.1645, 0.9998], ["Si", 0.4976, 0.4945, 0.0001], ["Si", 0.6671, 0.8302, 0.0009], ["Si", 0.5018, 0.9957, 0.0006], ["Si", 0.668, 0.3317, 0.0008], ["Si", 0.8333, 0.6605, 0.9965], ["Si", 0.8338, 0.164, 0.0023], ["C", 0.1679, 0.6663, 0.013], ["C", 0.3361, 0.999, 0.0139], ["C", 0.1688, 0.1645, 0.0141], ["C", 0.3317, 0.496, 0.0145], ["C", 0.4999, 0.8297, 0.0149], ["C", 0.5011, 0.3306, 0.0144], ["C", 0.6679, 0.6624, 0.0129], ["C", 0.8338, 0.9978, 0.0149], ["C", 0.6676, 0.1641, 0.0144], ["C", 0.8374, 0.4986, 0.0126], ["C", 0.0, 0.8313, 0.0114], ["C", 0.0, 0.3324, 0.0144], ["Si", 0.1664, 0.6667, 0.0557], ["Si", 0.3338, 0.9997, 0.0561], ["Si", 0.1673, 0.1662, 0.0564], ["Si", 0.3328, 0.4992, 0.0566], ["Si", 0.4994, 0.8325, 0.0566], ["Si", 0.5001, 0.3327, 0.0563], ["Si", 0.6672, 0.6655, 0.0556], ["Si", 0.8333, 0.9994, 0.0567], ["Si", 0.6667, 0.1661, 0.0566], ["Si", 0.8346, 0.5003, 0.0555], ["Si", 0.9996, 0.8326, 0.0551], ["Si", 0.9998, 0.3339, 0.0565], ["C", 0.1667, 0.5, 0.0703], ["C", 0.3333, 0.8333, 0.0703], ["C", 0.1667, 1.0, 0.0703], ["C", 0.3333, 0.3333, 0.0703], ["C", 0.5, 0.6667, 0.0703], ["C", 0.5, 0.1667, 0.0703], ["C", 0.6667, 0.5, 0.0703], ["C", 0.8333, 0.8333, 0.0703], ["C", 0.6667, 1.0, 0.0703], ["C", 0.8333, 0.3333, 0.0703], ["C", 0.0, 0.6667, 0.0703], ["C", 0.0, 0.1667, 0.0703], ["Si", 0.1667, 0.5, 0.1127], ["Si", 0.3333, 0.8333, 0.1127], ["Si", 0.1667, 1.0, 0.1127], ["Si", 0.3333, 0.3333, 0.1127], ["Si", 0.5, 0.6667, 0.1127], ["Si", 0.5, 0.1667, 0.1127], ["Si", 0.6667, 0.5, 0.1127], ["Si", 0.8333, 0.8333, 0.1127], ["Si", 0.6667, 1.0, 0.1127], ["Si", 0.8333, 0.3333, 0.1127], ["Si", 0.0, 0.6667, 0.1127], ["Si", 0.0, 0.1667, 0.1127], ["C", 0.1667, 0.6667, 0.1268], ["C", 0.3333, 0.0, 0.1268], ["C", 0.1667, 0.1667, 0.1268], ["C", 0.3333, 0.5, 0.1268], ["C", 0.5, 0.8333, 0.1268], ["C", 0.5, 0.3333, 0.1268], ["C", 0.6667, 0.6667, 0.1268], ["C", 0.8333, 0.0, 0.1268], ["C", 0.6667, 0.1667, 0.1268], ["C", 0.8333, 0.5, 0.1268], ["C", 0.0, 0.8333, 0.1268], ["C", 0.0, 0.3333, 0.1268], ["Si", 0.1667, 0.6667, 0.1691], ["Si", 0.3333, 0.0, 0.1691], ["Si", 0.1667, 0.1667, 0.1691], ["Si", 0.3333, 0.5, 0.1691], ["Si", 0.5, 0.8333, 0.1691], ["Si", 0.5, 0.3333, 0.1691], ["Si", 0.6667, 0.6667, 0.1691], ["Si", 0.8333, 0.0, 0.1691], ["Si", 0.6667, 0.1667, 0.1691], ["Si", 0.8333, 0.5, 0.1691], ["Si", 0.0, 0.8333, 0.1691], ["Si", 0.0, 0.3333, 0.1691], ["C", 1.0, 0.5, 0.183], ["C", 0.1667, 0.8333, 0.183], ["C", 0.0, 0.0, 0.183], ["C", 0.1667, 0.3333, 0.183], ["C", 0.3333, 0.6667, 0.183], ["C", 0.3333, 0.1667, 0.183], ["C", 0.5, 0.5, 0.183], ["C", 0.6667, 0.8333, 0.183], ["C", 0.5, 1.0, 0.183], ["C", 0.6667, 0.3333, 0.183], ["C", 0.8333, 0.6667, 0.183], ["C", 0.8333, 0.1667, 0.183], ["Si", 1.0, 0.5, 0.2254], ["Si", 0.1667, 0.8333, 0.2254], ["Si", 0.0, 0.0, 0.2254], ["Si", 0.1667, 0.3333, 0.2254], ["Si", 0.3333, 0.6667, 0.2254], ["Si", 0.3333, 0.1667, 0.2254], ["Si", 0.5, 0.5, 0.2254], ["Si", 0.6667, 0.8333, 0.2254], ["Si", 0.5, 1.0, 0.2254], ["Si", 0.6667, 0.3333, 0.2254], ["Si", 0.8333, 0.6667, 0.2254], ["Si", 0.8333, 0.1667, 0.2254], ["C", 0.1667, 0.6667, 0.2395], ["C", 0.3333, 0.0, 0.2395], ["C", 0.1667, 0.1667, 0.2395], ["C", 0.3333, 0.5, 0.2395], ["C", 0.5, 0.8333, 0.2395], ["C", 0.5, 0.3333, 0.2395], ["C", 0.6667, 0.6667, 0.2395], ["C", 0.8333, 0.0, 0.2395], ["C", 0.6667, 0.1667, 0.2395], ["C", 0.8333, 0.5, 0.2395], ["C", 0.0, 0.8333, 0.2395], ["C", 0.0, 0.3333, 0.2395], ["H", 0.1667, 0.6667, 0.2634], ["H", 0.3333, 0.0, 0.2634], ["H", 0.1667, 0.1667, 0.2634], ["H", 0.3333, 0.5, 0.2634], ["H", 0.5, 0.8333, 0.2634], ["H", 0.5, 0.3333, 0.2634], ["H", 0.6667, 0.6667, 0.2634], ["H", 0.8333, 0.0, 0.2634], ["H", 0.6667, 0.1667, 0.2634], ["H", 0.8333, 0.5, 0.2634], ["H", 0.0, 0.8333, 0.2634], ["H", 0.0, 0.3333, 0.2634], ["O", 0.3343, 0.0394, 0.696], ["Si", 0.2624, 0.6186, 0.8002], ["O", 0.4777, 0.011, 0.6493], ["Si", 0.4497, 0.4576, 0.6876], ["O", 0.4884, 0.1441, 0.9151], ["Hf", 0.3984, 0.7444, 0.6934], ["O", 0.7836, 0.6581, 0.8838], ["O", 0.8934, 0.0851, 0.6908], ["O", 0.8455, 0.1653, 0.9638], ["O", 0.3007, 0.4164, 0.913], ["O", 0.6024, 0.4835, 0.6993], ["O", 0.2604, 0.7878, 0.7156], ["Si", 0.9426, 0.0801, 0.7662], ["O", 0.3264, 0.1208, 0.8061], ["O", 0.3242, 0.1537, 0.6476], ["O", 0.6119, 0.9888, 0.9108], ["Si", 0.527, 0.7721, 0.8329], ["Si", 0.335, 0.0161, 0.6608], ["O", 0.6151, 0.4425, 0.9128], ["O", 0.5809, 0.2127, 0.7347], ["O", 0.3417, 0.655, 0.9642], ["O", 0.1046, 0.1779, 0.7518], ["O", 0.3368, 0.1629, 0.9628], ["O", 0.8781, 0.9191, 0.751], ["O", 0.4306, 0.6667, 0.8062], ["O", 0.3173, 0.2999, 0.6972], ["O", 0.7333, 0.1425, 0.8615], ["O", 0.4319, 0.8307, 0.8527], ["Hf", 0.1607, 0.2541, 0.8804], ["O", 0.1241, 0.8248, 0.8411], ["O", 0.4705, 0.4904, 0.6517], ["O", 0.9266, 0.4922, 0.761], ["O", 0.6004, 0.8927, 0.6993], ["O", 0.5585, 0.665, 0.8539], ["Hf", 0.1157, 0.1583, 0.6819], ["O", 0.8447, 0.151, 0.7558], ["O", 0.0505, 0.0501, 0.8603], ["O", 0.1386, 0.3139, 0.9641], ["O", 0.6642, 0.8367, 0.9651], ["O", 0.3132, 0.3023, 0.8496], ["Hf", 0.4575, 0.2185, 0.7664], ["O", 0.8336, 0.6426, 0.9601], ["O", 0.8391, 0.6545, 0.6505], ["O", 0.0772, 0.9121, 0.7147], ["O", 0.6703, 0.9127, 0.8221], ["O", 0.9872, 0.4877, 0.6509], ["Si", 0.238, 0.9262, 0.7222], ["O", 0.0226, 0.7819, 0.7767], ["Hf", 0.2423, 0.3822, 0.7424], ["Si", 0.8973, 0.6238, 0.7667], ["Si", 0.9929, 0.1664, 0.9494], ["O", 0.5183, 0.9944, 0.9638], ["O", 0.2135, 0.4999, 0.7728], ["Si", 0.6713, 0.7206, 0.8814], ["O", 0.9496, 0.0688, 0.8016], ["O", 0.8095, 0.3499, 0.9099], ["O", 0.2928, 0.9036, 0.8905], ["Hf", 0.8925, 0.3538, 0.8682], ["O", 0.2942, 0.0063, 0.7543], ["O", 0.5367, 0.3773, 0.816], ["O", 0.8393, 0.375, 0.704], ["O", 0.0268, 0.499, 0.9606], ["Hf", 0.7815, 0.2898, 0.7482], ["O", 0.1005, 0.4692, 0.8896], ["O", 0.7701, 0.5687, 0.7916], ["O", 0.9988, 0.0298, 0.9636], ["O", 0.1745, 0.5787, 0.8318], ["O", 0.8054, 0.4271, 0.8378], ["Hf", 0.987, 0.8419, 0.8736], ["O", 0.0433, 0.8865, 0.914], ["Hf", 0.9494, 0.3161, 0.6768], ["O", 0.3158, 0.694, 0.9104], ["O", 0.4737, 0.1663, 0.8537], ["Hf", 0.7696, 0.4958, 0.6798], ["Hf", 0.5076, 0.0283, 0.8758], ["O", 0.1913, 0.8513, 0.9622], ["Si", 0.4044, 0.241, 0.834], ["O", 0.1293, 0.3034, 0.65], ["Hf", 0.1874, 0.5049, 0.9313], ["Hf", 0.1966, 0.8925, 0.8005], ["Si", 0.9047, 0.8302, 0.7255], ["Hf", 0.5131, 0.806, 0.9358], ["O", 0.815, 0.1751, 0.6474], ["O", 0.0999, 0.3352, 0.7057], ["O", 0.2515, 0.1634, 0.9075], ["Si", 0.7518, 0.9225, 0.6835], ["O", 0.0009, 0.6385, 0.8879], ["O", 0.6672, 0.3478, 0.6497], ["O", 0.4072, 0.361, 0.7552], ["O", 0.0244, 0.0126, 0.6496], ["O", 0.2725, 0.7705, 0.7891], ["O", 0.59, 0.7075, 0.9117], ["Hf", 0.2002, 0.6892, 0.8718], ["Hf", 0.8208, 0.5518, 0.9199], ["O", 0.1943, 0.8649, 0.6496], ["O", 0.6946, 0.8597, 0.6501], ["Hf", 0.6648, 0.175, 0.9361], ["O", 0.0049, 0.2638, 0.852], ["O", 0.9973, 0.1962, 0.9149], ["Si", 0.7045, 0.4188, 0.8108], ["O", 0.8017, 0.8829, 0.8722], ["O", 0.4003, 0.5642, 0.706], ["O", 0.8545, 0.6611, 0.7332], ["O", 0.6658, 0.3195, 0.9644], ["Hf", 0.8616, 0.0513, 0.8421], ["O", 0.3436, 0.6858, 0.652], ["Hf", 0.248, 0.9892, 0.9271], ["O", 0.8045, 0.8152, 0.6973], ["O", 0.4756, 0.4729, 0.9645], ["O", 0.6692, 0.2852, 0.7871], ["Hf", 0.4252, 0.3367, 0.9304]]}, "definitions": "The barrier for holes is the channel's valence edge less the insulator's, and that for electrons is the insulator's conduction edge less the channel's. By our own rule, the glass's valence edge passes over one filled level for every 20 anions, which in oxides usually puts it 0.2 to 0.7 eV under the highest, and with nitrogen can put it further. Its conduction edge passes over up to as many empty levels that are spread over fewer than ten atoms.", "notes_on_the_results": {"known_limit": "Against 12 measured cases on GaN and SiC, ten of this method's conduction edges were within about 0.8 eV, as often high as low. MgO's was about 3 eV too low, and that of an oxide of Al and Ti 1.5 eV too high. So a change in the barrier for electrons between insulators was no better than predicting none. "}, "run_times": ["r²SCAN and HSE06 on the channel's crystal (8 atoms): 8 s on 16 vCPUs (Intel Xeon).", "melt, quench and vibrations of the glass with PET-MAD, 6 runs (105 atoms): 1,187 to 1,259 s each on 4 vCPUs (Intel Xeon).", "r²SCAN relaxation of the glass in the DFT code, 6 runs (105 atoms): 178 to 429 s each on 16 vCPUs (AMD EPYC, Intel Xeon).", "levels of the glass in the DFT code, once with HSE06 and twice with dielectric-dependent PBE0, 6 runs (105 atoms): 356 to 573 s each on 16 vCPUs (AMD EPYC, Intel Xeon).", "melt and quench of the insulator on the channel with PET-MAD, 10 runs (279 atoms): 762 to 1,718 s each on 16 vCPUs (AMD EPYC, Intel Xeon).", "r²SCAN relaxation of the stack in the DFT code, 10 runs (375 atoms): 194 to 425 s each on 16 vCPUs (AMD EPYC, Intel Xeon)."]}